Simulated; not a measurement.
{"step": "MoO2(acac)2* → MoO(acac)2* + O*", "covered_by": "H*, 13 in the cell, or 7.8 a nm²", "abbreviations": {"acac": "acetylacetonate, C5H7O2"}, "face": "Mo(321)", "about": "Part of a network of reactions for the thermal atomic layer deposition of Mo on itself. The slab was cut from the crystal at rev-vdW-DF2's lattice (a = 3.149 Å), and is 8.2 Å thick, with its lowest 45% of atoms held. It has narrow (110) terraces, between close-packed steps. In rev-vdW-DF2's tests of this slab with Cl, CO and an adatom, a finer k-mesh than the energies' moved an energy of adsorption by up to 0.02 eV (0.9%), a wider cell (where the site was the same) by 0.010 eV (0.5%), and more held layers by 0.007 eV (0.4%), where the percentages are of those energies' mean size.", "method": "Plane-wave PAW DFT in our DFT code. rev-vdW-DF2 made the structures and vibrations, from starts that learned potentials proposed, and r²SCAN+rVV10, optB88-vdW and RPBE are single points on those structures. optB88-vdW is close kin to rev-vdW-DF2, so their agreement shows little. RPBE has no dispersion, so it binds large fragments too weakly, to the slab and to each other. A star marks what is adsorbed. Energies are electronic, with no zero-point energy unless they say so. PET-MAD ran with D3 dispersion. The slab is Mo99, with its lowest 45 atoms held, in a cell of 1.67 nm² by 27.5 Å, with a dipole correction. Its k-mesh is 2×2 shifted for structures and 2×2 shifted for energies, which are extrapolated from a Gaussian smearing of 0.2 eV. Each energy had a search for lower electronic states. rev-vdW-DF2's also tested for a magnet, and the other methods have spin only where it found one. In a bond or a structure the slab's atoms are marked (s) and the layer's (l), and z is from the slab's highest atom under the layer alone. Atoms count as bonded within 1.22 times the sum of their covalent radii plus 0.1 Å, and hollows of different stacking aren't told apart. Wavenumbers are with the slab held still, so by the reduced mass the stretch of a bond to one of its atoms is too low, by up to about half where that atom is much the lighter. The layer is held still too, so the stretch of a heavy atom's bond to one of its light atoms can be several times too low. The layer's copies are spectators, and whatever the equation names is added to them. Every structure has that same count, which stay whole on the slab but are arranged anew, and its energy is taken against the layer alone, as its own search arranged it, which needn't be the lowest way. What is added can squeeze the spectators into the rest of a small cell, which can cost more than on a wide face at this coverage. Only a metal atom that is added, bare or in a complex, may bond to spectators, and not if one of its ligands is their like. Any other bond to one counts as another species, and so as another step. Whether such a layer would form, or last at a process's temperature, isn't tested here. Each reactant and product is at its lowest found, in a cell of its own with the whole layer. But MoO2(acac)2* was sought by landing the free molecule, so a lower form may lie behind a barrier. A path may pass through such a form, and the values still count from the given one.", "the_layer_alone_in_rev-vdW-DF2": {"copies_by_their_bonds": {"H to 2 Mo": 9, "H to 3 Mo": 4}}, "search": "The learned potential PET-MAD began 18 scans and 40 guesses with the bonds half made, tried tops in 64 further arrangements of the spectators, and refined the lowest. A further search put DFT's top on the clean face among the spectators. Another search began from a low pose of MoO2(acac)2* that DFT had relaxed. DFT tried only the lowest few paths, and a lower one may exist. Moves between sites, of the spectators too, are taken to be faster than the step.", "known_errors": ["Against 15 barriers of small molecules on Ru, Rh, Ir and NiAl, derived from measurements (three are those of functionals that match molecular beams, one of them RPBE), the mean absolute error was 0.41 eV (46% of the mean size) in rev-vdW-DF2, 0.50 (55%) in r²SCAN+rVV10, 0.35 (39%) in optB88-vdW and 0.16 (18%) in RPBE. On average rev-vdW-DF2 put the 7 from the gas 0.56 eV (77%) too low, the 5 splittings on the surface 0.29 eV (31%) too low and the 3 recombinations 0.28 eV (22%) too high. In rev-vdW-DF2, 29 differences between them of over 0.2 eV (0.87 on average) were 58% off, and 86% had the right sign. So rev-vdW-DF2 missed our pass mark (0.2 eV and 25%, with differences under 50% off and 85% right in sign). RPBE met it. Trends between faces are barely tested. No measured case had a halogen, a precursor or a large ligand, or was on Mo or a silicide.", "In all 26 whole reactions that were checked against tabulated enthalpies (of metal halides, carbonyls and RuO₄), all four methods put the way from the gaseous precursor to the film too far uphill, by a mean 1.6 to 1.9 eV a molecule (47% to 57% of the mean size). Their spread doesn't show this error, and how it's shared among the steps is unknown.", "That check is of clean faces. Among spectators only two values were checked, water's binding among O on Ru and CO's barrier to burning among O on Rh (with 0.44 of a layer, against the measured 0.5), and the mean absolute error was 0.18 eV (20% of the mean size) in rev-vdW-DF2, 0.33 (37%) in r²SCAN+rVV10, 0.18 (21%) in optB88-vdW and 0.27 (30%) in RPBE. These are too few for a pass.", "A lower arrangement may exist. A fragment that is no step's reactant has seldom had such a start.", "Of 161 random states and tops on covered faces, a search twice as long from another seed found one lower by over 0.1 eV for 29 (18%), by 1.12 eV at most, and only a higher one for 25. It found one for 1 of the 2 that had none.", "In 14 random cases with no spin in the narrower cells, VASP's r²SCAN+rVV10 gave the saddles' heights over their two ends within 0.008 eV of this program's on average (1.0% of their mean size), and 0.04 eV at worst."], "outcome": "In DFT a rough band between a minimum of the reactants and one of the products showed no saddle above both, so the top is the highest minimum on it.", "top_above_the_reactants_eV": {"covered": {"rev-vdW-DF2": 1.01, "r²SCAN+rVV10": 1.08, "optB88-vdW": 1.02, "RPBE": 1.08, "range": "0.07 eV, 7% of their mean size (0.07 eV without RPBE)"}, "clean": {"rev-vdW-DF2": 0.14, "r²SCAN+rVV10": 0.14, "optB88-vdW": 0.15, "RPBE": 0.15}}, "top_above_the_free_molecule_eV": {"covered": {"rev-vdW-DF2": -5.38, "r²SCAN+rVV10": -6.08, "optB88-vdW": -5.05, "RPBE": -1.31, "range": "4.77 eV, 107% of their mean size (1.03 eV without RPBE)", "signs": "agree"}, "clean": {"rev-vdW-DF2": -7.03, "r²SCAN+rVV10": -7.86, "optB88-vdW": -6.83, "RPBE": -3.39}}, "rise_of_the_top_from_the_clean_face_eV": {"rev-vdW-DF2": 1.65, "r²SCAN+rVV10": 1.78, "optB88-vdW": 1.77, "RPBE": 2.08, "range": "0.43 eV, 24% of their mean size (0.13 eV without RPBE)", "signs": "agree"}, "entrance": "PET-MAD pressed the molecule through the layer onto the slab and lifted it off in several ways, and DFT relaxed only the highest point of the lowest one or two, with the height of its centre held and springs that keep its bonds from stretching far, which can raise it. A point whose layer then moved by over 0.8 Å is passed over, so the easiest way in may be lower. It lay 2.8 Å from the slab, and at -0.93 eV against the free molecule in rev-vdW-DF2. So no clear barrier over the gas was seen, but the potential may hide one further in. In rev-vdW-DF2 it takes 0.8 eV/Å to hold it there, so it's on a steep slope, and the top lies elsewhere.", "rates": {"about": "By transition-state theory, at kT/h over the highest in free energy of the top and the two sides, with no tunnelling, diffusion or count of equivalent paths. Where two fragments meet, a constant is per site, and is to be multiplied by both coverages. The adsorbate's atoms vibrate harmonically on a rigid slab, with imaginary modes and those under 50 cm⁻¹ raised to that, which understates the entropy of what is loosely bound. They leave out the layer's own vibrations and the entropy of its arrangements. The products apart have no energy here, so no rise to them is counted.", "°C": [200, 300, 400], "forward": {"rev-vdW-DF2_zero_point_change_to_the_top_eV": -0.01, "rev-vdW-DF2_prefactor_over_the_top_at_300_°C_per_s": "1.6e+13", "log10_rate_constant_per_s": {"rev-vdW-DF2": [2.4, 4.4, 5.8], "r²SCAN+rVV10": [1.7, 3.8, 5.3], "optB88-vdW": [2.4, 4.4, 5.7], "RPBE": [1.7, 3.8, 5.2], "range": [0.7, 0.6, 0.6], "range_without_RPBE": [0.7, 0.6, 0.5]}}, "from_the_gas": {"about": "Of an ideal gas that is trapped at every collision, and then either leaves or takes this step, on 15 sites a nm². It assumes a free way to where the path begins, which may be a ready hole in the layer, so the real chance may be orders of magnitude lower.", "collisions_per_site_and_s_at_10_Pa": [4500.0, 4100.0, 3700.0], "log10_chance_per_collision_if_the_way_in_is_free": {"rev-vdW-DF2": [0.0, 0.0, 0.0], "r²SCAN+rVV10": [0.0, 0.0, 0.0], "optB88-vdW": [0.0, 0.0, 0.0], "RPBE": [0.0, 0.0, 0.0], "range": [0.0, 0.0, 0.0], "range_without_RPBE": [0.0, 0.0, 0.0]}}}, "in_rev-vdW-DF2": {"apart": {"MoO2(acac)2*": "Mo to 6 Mo; O to 2 Mo (×3); C to 1 Mo; C to 3 Mo; H to 1 Mo; C to 2 Mo; O to 3 Mo"}, "along_the_path": {"before": {"eV_against_the_top_on_the_structures_mesh": 0.0, "parting_Mo1–O31_Å": 2.23, "bonded": "Mo to 6 Mo; O to 2 Mo (×3); C to 1 Mo (×2); O to 1 Mo (×2); C to 2 Mo (×2); H to 1 Mo"}, "top": {"eV_against_the_top_on_the_structures_mesh": 0.0, "parting_Mo1–O31_Å": 2.23, "bonded": "Mo to 6 Mo; O to 2 Mo (×3); C to 1 Mo (×2); O to 1 Mo (×2); C to 2 Mo (×2); H to 1 Mo"}, "after": {"eV_against_the_top_on_the_structures_mesh": -0.38, "parting_Mo1–O31_Å": 3.21, "bonded": "Mo to 5 Mo; O to 2 Mo (×2); C to 1 Mo (×2); O to 1 Mo (×2); C to 2 Mo (×2); H to 1 Mo; O to 3 Mo"}}, "at_the_top": {"bonds_to_the_slab_Å": {"Mo1–Mo(s)": [2.59, 2.73, 2.83, 3.11, 3.14, 3.24], "O15–Mo(s)": [2.1, 2.26], "C20–Mo(s)": [2.19], "O21–Mo(s)": [2.26], "C22–Mo(s)": [2.33, 2.33], "H23–Mo(s)": [2.06], "C24–Mo(s)": [2.43, 2.55], "C25–Mo(s)": [2.61], "O29–Mo(s)": [2.12], "O30–Mo(s)": [1.96, 2.03], "O31–Mo(s)": [2.0, 2.1]}, "own_bonds_Å": {"C2–C6": 1.51, "Mo1–O7": 2.17, "C6–O7": 1.26, "C6–C8": 1.42, "C8–C10": 1.38, "C10–C11": 1.5, "C10–O15": 1.32, "C16–C20": 1.51, "Mo1–O21": 2.03, "C20–O21": 1.38, "C20–C22": 1.5, "C22–C24": 1.51, "C24–C25": 1.53, "Mo1–O29": 2.15, "C24–O29": 1.4, "Mo1–O30": 2.04, "Mo1–O31": 2.23}, "bader_charge_e": -3.11, "bader_charges_e": {"Mo1": 1.41, "C2": 0.01, "C6": 0.84, "O7": -1.14, "C8": -0.02, "C10": 0.65, "C11": 0.0, "O15": -1.15, "C16": 0.03, "C20": 0.34, "O21": -1.08, "C22": -0.35, "C24": 0.24, "C25": -0.04, "O29": -1.06, "O30": -1.0, "O31": -1.08}, "work_function_eV": {"the_layer_alone": 5.14, "with_it": 3.88}, "wavenumbers_cm-1": "31 74 80 86 93 103 115 134 138 150 168 177 182 192 196 206 224 226 235 254 266 268 271 284 311 338 355 365 396 431 446 456 494 496 500 517 539 544 571 582 612 637 642 774 796 818 906 910 924 952 973 996 1001 1002 1009 1011 1014 1064 1098 1144 1180 1205 1220 1234 1336 1341 1342 1346 1347 1357 1407 1409 1413 1425 1428 1430 1454 1482 1558 2560 2670 2902 2920 2921 2942 2970 2996 3008 3025 3042 3045 3049 3100", "to_the_nearest_spectators_Å": ["H23–H(l) 2.15", "H12–H(l) 2.26", "H19–H(l) 2.34"], "structure_Å": "Mo1 0.00 0.00 0.90; C2 0.48 0.06 5.14; H3 0.03 1.05 5.27; H4 -0.35 -0.66 5.05; H5 1.07 -0.21 6.03; C6 1.27 0.03 3.86; O7 0.72 0.57 2.86; C8 2.56 -0.58 3.89; H9 2.86 -0.99 4.85; C10 3.53 -0.61 2.90; C11 4.89 -1.17 3.19; H12 5.65 -0.39 3.04; H13 4.96 -1.57 4.21; H14 5.11 -1.98 2.46; O15 3.34 -0.16 1.67; C16 -3.51 1.32 2.80; H17 -3.32 2.38 3.00; H18 -3.09 0.72 3.63; H19 -4.60 1.16 2.77; C20 -2.85 0.87 1.52; O21 -1.52 1.23 1.46; C22 -3.27 -0.40 0.83; H23 -4.37 -0.48 1.11; C24 -2.62 -1.74 1.08; C25 -3.40 -2.58 2.09; H26 -4.49 -2.53 1.93; H27 -3.11 -3.67 2.13; H28 -3.16 -2.22 3.11; O29 -1.31 -1.58 1.55; O30 1.01 -1.69 1.43; O31 1.29 1.73 0.33; Mo(s) 2.00 0.92 -1.48; Mo(s) -0.38 -0.47 -1.62; Mo(s) -2.46 1.25 -0.60; Mo(s) -0.13 2.61 -0.79; Mo(s) -0.19 -2.59 0.06; Mo(s) 2.34 -1.33 0.03; Mo(s) 4.60 0.16 0.03; Mo(s) -4.85 -0.06 -0.86; Mo(s) -2.71 -1.79 -1.47; Mo(s) -2.60 -3.91 0.00; H(l) -5.44 -1.87 -0.13; H(l) 5.67 1.07 1.33; H(l) -5.77 2.51 1.26"}}, "doubts": ["Some of these results are doubtful; see the notes after them."], "notes_on_the_results": {"doubts": ["In rev-vdW-DF2 1 of 5 starts of MoO2(acac)2* on the clean face didn't stay as they were. The lowest of those became MoO(acac)2* + O*, 1.25 eV above the given state, which may be short-lived.", "Another path has a saddle in rev-vdW-DF2, at +0.28 eV from this top."]}, "run_times": ["a search for a fragment's layers with the learned potential PET-MAD (139 atoms): 1,909 s on 16 vCPUs (AMD EPYC).", "anneals by molecular dynamics, and relaxations with a learned potential, and not DFT (112 atoms): 108 s on one shared H100.", "relaxations with a learned potential, and not DFT (112 atoms): 1 s on one shared H100.", "rev-vdW-DF2 relaxation of a slab in our DFT code, 4 runs (112 atoms): 96 to 201 s each on 16 vCPUs (Intel Xeon).", "rev-vdW-DF2 single point on a slab in our DFT code, with a search for lower electronic states, 4 runs (112 to 143 atoms): 76 to 3,136 s each on 16 vCPUs (AMD EPYC, Intel Xeon).", "a search for a fragment's poses with the learned potential PET-MAD (130 atoms): 2,681 s on 16 vCPUs (Intel Xeon).", "a search for a step's saddles with the learned potential PET-MAD, 4 runs (130 to 143 atoms): 2,153 to 3,029 s each on 16 vCPUs (AMD EPYC, Intel Xeon).", "a search for a fragment's poses among spectators with the learned potential PET-MAD (143 atoms): 3,195 s on 16 vCPUs (Intel Xeon).", "rev-vdW-DF2 search for a saddle and its ends in our DFT code, with the learned potential PET-MAD choosing the steps, 2 runs (143 atoms): 1,997 to 4,314 s each on 16 vCPUs (AMD EPYC).", "r²SCAN+rVV10 single point on a slab in our DFT code, with a search for lower electronic states, 2 runs (112 to 143 atoms): 555 to 1,241 s each on 16 vCPUs (Intel Xeon).", "optB88-vdW single point on a slab in our DFT code, with a search for lower electronic states, 2 runs (112 to 143 atoms): 76 s each on 16 vCPUs (AMD EPYC).", "RPBE single point on a slab in our DFT code, with a search for lower electronic states, 2 runs (112 to 143 atoms): 54 to 72 s each on 16 vCPUs (AMD EPYC).", "rev-vdW-DF2 force constants of an adsorbate by finite differences in our DFT code, 6 runs (143 atoms): 1,882 to 3,742 s each on 16 vCPUs (Intel Xeon)."]}